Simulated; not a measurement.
{"material": "VB on CdTe(001)", "family": "metallic compounds on III–V and II–VI semiconductors", "design": {"semiconductor": "CdTe", "face": "(001)", "contact": "VB"}, "name": "VB on CdTe(001)", "semiconductor": "CdTe", "semiconductor_face": "(001)", "contact": "VB", "contact_structure": "relaxed from COD 2107291", "contact_space_group": "Cmcm", "spin": "none, so any magnetic order is left out", "terminating_element": null, "segregated_element": null, "method": "Periodic cells of alternating semiconductor and contact, each with two interfaces and its own orientation of the contact, which takes the strain. The learned potential PET-MAD chose each cell's endings and arrangement. Our DFT code then relaxed all but the semiconductor's middle in r²SCAN (PAW, 480 eV). A barrier joins r²SCAN's Fermi level to the bulk's HSE06 band edges through the electrostatic potential in that middle, with spin–orbit coupling in the valence edge. It and the interface energy are means of the cell's two interfaces. The interface energy is against the bulk semiconductor and the strained contact, whose strain energy is the learned potential's, at the chemical potentials given, which are in the middle of any range that is left free, and against the pure element for any added atoms. That with no reservoir has each cell at the potentials that favour it least, of those that the two crystals allow. A relaxation has settled once its forces are under 0.12 eV/Å and the next step promises under 0.03 eV, or once they are under 0.35 eV/Å and two steps have gained under 0.03 eV.", "check_against_measurements": {"summary": "This method failed its comparison with measurements on such contacts. Against 47 published barriers of cleanly laid contacts on III–V crystals, nearly all pure metals and two on an antimony-covered face, it was 0.30 eV off (root mean square), and 0.19 eV too low on average. The difference between two contacts on one crystal was 0.22 eV off, which is worse than the 0.17 eV of predicting none, though the difference between two semiconductors under one metal did beat that. These compounds, the ordered alloys and interface energies are unchecked. So these values are this method's, and aren't known to be a real contact's.", "properties": {}}, "notes": ["every interface is clean and at 0 K; the search lets the outer 3 to 4 Å of each crystal mix, which for a reactive metal can take up most or all of the contact, as that may be only 11 Å thick", "the search is short and can miss the lowest arrangement, and the barriers have no image lowering or band bending", "the k-mesh is shifted to leave out the zone's centre, so states at a band's very edge aren't sampled; a negative barrier means that the Fermi level lies in the band, and its size is rough", "VASP supplied the band edges' small steps from the k-mesh to the true extrema, and the spin–orbit shift", "the comparison with measurements above has no II–VI crystal; in a separate one, electron barriers on ZnS, ZnTe and CdTe were nearly 0.4 eV too low"], "caution": "Some of these results are doubtful; see the notes after them.", "electron_barrier_eV": 0.37, "hole_barrier_eV": 0.88, "hse06_band_gap_eV": 1.24, "interface_energy_J_per_m2": 2.4, "interface_energy_with_no_reservoir_J_per_m2": 2.66, "values_are": "means over the cells", "cells_without_a_result": 0, "barrier_standard_error_eV": 0.27, "barrier_standard_error_is": "from the difference between a cell's two interfaces", "chemical_potentials_against_the_elements_eV": {"Cd": -0.57, "Te": -0.57, "V": -0.92, "B": -0.92}, "cells": [{"contact_face": "(010)", "contact_strains_percent": [-0.8, -3.2], "area_angstrom2": 43.0, "formula": "B40Cd14Te16V40", "electron_barrier_eV": 0.61, "hole_barrier_eV": 0.64, "interface_energy_J_per_m2": 2.47, "rough_electron_barriers_at_the_semiconductors_upper_and_lower_faces_from_the_field_in_its_middle_eV": [0.06, 1.15], "k_mesh": [4, 4, 1], "largest_force_eV_per_angstrom": 0.071, "relaxation_settled": true, "thickest_mixed_layer_angstrom": 0.0, "contact_atoms": 80, "contact_atoms_over_3.6_angstrom_from_the_semiconductors": 64, "structure_from_the_learned_potential": {"lattice_angstrom": [[4.639, 4.639, 0.0], [-4.639, 4.639, 0.0], [1.262, -1.407, 40.584]], "species": ["V", "V", "V", "V", "V", "B", "B", "B", "B", "B", "B", "B", "B", "B", "B", "V", "V", "V", "V", "V", "Te", "Te", "Cd", "Cd", "Te", "Te", "Cd", "Cd", "Te", "Te", "Cd", "Cd", "Te", "Te", "Cd", "Cd", "Te", "Te", "Cd", "Cd", "Te", "Te", "Cd", "Cd", "Te", "Te", "Cd", "Cd", "Te", "Te", "V", "V", "V", "V", "V", "B", "B", "B", "B", "B", "B", "B", "B", "B", "B", "V", "V", "V", "V", "V", "V", "V", "V", "V", "V", "B", "B", "B", "B", "B", "B", "B", "B", "B", "B", "V", "V", "V", "V", "V", "V", "V", "V", "V", "V", "B", "B", "B", "B", "B", "B", "B", "B", "B", "B", "V", "V", "V", "V", "V"], "cartesian_positions_angstrom": [[-0.343, 4.121, -15.208], [0.582, 6.91, -15.201], [-3.141, 5.057, -15.196], [-1.272, 1.334, -15.192], [2.437, 3.197, -15.185], [-2.208, 3.196, -14.5], [-1.266, 5.986, -14.502], [1.51, 5.04, -14.478], [0.563, 2.271, -14.463], [-0.337, 8.763, -14.454], [-1.741, 4.587, -13.611], [1.972, 6.442, -13.591], [1.032, 3.662, -13.511], [-0.793, 7.362, -13.499], [0.11, 0.884, -13.469], [-2.642, 6.44, -12.846], [0.11, 5.506, -12.817], [-0.869, 2.762, -12.774], [2.901, 4.558, -12.765], [-3.554, 3.663, -12.742], [1.941, 6.27, -10.922], [-1.742, 4.896, -10.865], [1.184, 3.21, -10.574], [-0.272, 8.873, -10.013], [0.042, 2.064, -8.277], [-0.078, 6.773, -8.126], [-2.367, 2.358, -6.619], [2.286, 2.32, -6.536], [-2.32, 4.639, -4.92], [2.32, 4.639, -4.92], [4.639, 4.639, -3.28], [0.0, 4.639, -3.28], [0.0, 2.32, -1.64], [0.0, 6.959, -1.64], [2.32, 6.959, 0.0], [2.32, 2.32, 0.0], [-2.32, 4.639, 1.64], [2.32, 4.639, 1.64], [4.639, 4.639, 3.28], [0.0, 4.639, 3.28], [0.0, 2.32, 4.92], [0.0, 6.959, 4.92], [2.329, 6.853, 6.532], [2.332, 2.414, 6.559], [1.964, 4.653, 8.274], [-2.024, 4.609, 8.183], [4.608, 4.64, 8.77], [-1.162, 4.515, 10.972], [-0.461, 7.576, 11.332], [0.427, 1.622, 11.346], [-3.319, 4.122, 13.223], [3.329, 5.008, 13.24], [-2.331, 6.902, 13.278], [0.408, 5.956, 13.294], [-0.464, 3.184, 13.3], [2.302, 6.884, 13.925], [1.398, 4.112, 13.952], [-1.431, 5.042, 13.991], [0.46, 1.321, 14.09], [-0.473, 7.816, 14.092], [1.859, 5.497, 14.919], [-1.89, 3.642, 14.933], [0.925, 2.729, 14.968], [-0.952, 6.419, 14.977], [-0.003, 9.208, 14.993], [-0.013, 4.571, 15.658], [-0.949, 1.794, 15.671], [0.923, 7.342, 15.675], [2.768, 3.65, 15.683], [-2.794, 5.496, 15.689], [1.842, 5.5, 17.31], [-1.868, 3.643, 17.312], [-0.013, 9.211, 17.325], [-0.939, 6.428, 17.32], [0.914, 2.717, 17.317], [0.916, 7.354, 18.015], [-2.796, 5.499, 18.018], [-0.942, 1.788, 18.013], [2.77, 3.644, 18.016], [-0.013, 4.571, 18.01], [0.452, 5.962, 19.012], [-3.258, 4.106, 19.013], [3.232, 5.036, 19.013], [-2.333, 6.891, 19.014], [-0.477, 3.18, 19.011], [-0.477, 7.819, 19.711], [0.45, 1.325, 19.711], [2.307, 6.891, 19.71], [1.378, 4.108, 19.71], [-1.404, 5.036, 19.71], [0.45, 5.964, 21.352], [-3.26, 4.109, 21.351], [3.235, 5.036, 21.351], [-2.332, 6.892, 21.352], [-0.477, 3.181, 21.351], [-0.477, 7.819, 22.05], [0.452, 1.324, 22.048], [2.304, 6.892, 22.049], [1.378, 4.108, 22.048], [-1.406, 5.036, 22.049], [-0.941, 6.428, 23.05], [-0.013, 9.211, 23.048], [1.842, 5.5, 23.046], [0.915, 2.716, 23.045], [-1.87, 3.645, 23.047], [2.771, 3.646, 23.744], [-0.941, 1.788, 23.739], [0.913, 7.357, 23.749], [-0.014, 4.573, 23.742], [-2.796, 5.5, 23.749]]}, "structure_relaxed_in_r2scan": {"lattice_angstrom": [[4.639, 4.639, 0.0], [-4.639, 4.639, 0.0], [1.263, -1.407, 40.589]], "species": ["V", "V", "V", "V", "V", "B", "B", "B", "B", "B", "B", "B", "B", "B", "B", "V", "V", "V", "V", "V", "Te", "Te", "Cd", "Cd", "Te", "Te", "Cd", "Cd", "Te", "Te", "Cd", "Cd", "Te", "Te", "Cd", "Cd", "Te", "Te", "Cd", "Cd", "Te", "Te", "Cd", "Cd", "Te", "Te", "Cd", "Cd", "Te", "Te", "V", "V", "V", "V", "V", "B", "B", "B", "B", "B", "B", "B", "B", "B", "B", "V", "V", "V", "V", "V", "V", "V", "V", "V", "V", "B", "B", "B", "B", "B", "B", "B", "B", "B", "B", "V", "V", "V", "V", "V", "V", "V", "V", "V", "V", "B", "B", "B", "B", "B", "B", "B", "B", "B", "B", "V", "V", "V", "V", "V"], "cartesian_positions_angstrom": [[-0.344, 4.123, -15.206], [0.583, 6.912, -15.206], [-3.141, 5.055, -15.195], [-1.272, 1.336, -15.194], [2.435, 3.199, -15.193], [-2.206, 3.195, -14.49], [-1.268, 5.983, -14.499], [1.512, 5.043, -14.478], [0.565, 2.269, -14.457], [-0.341, 8.769, -14.446], [-1.735, 4.585, -13.596], [1.965, 6.442, -13.591], [1.031, 3.663, -13.53], [-0.796, 7.361, -13.525], [0.114, 0.882, -13.479], [-2.631, 6.447, -12.832], [0.11, 5.515, -12.798], [-0.861, 2.75, -12.769], [2.889, 4.557, -12.745], [-3.567, 3.658, -12.737], [1.933, 6.266, -10.918], [-1.74, 4.907, -10.856], [1.238, 3.165, -10.541], [-0.319, 8.798, -10.108], [0.022, 2.015, -8.274], [-0.089, 6.757, -8.124], [-2.367, 2.368, -6.621], [2.26, 2.326, -6.547], [-2.32, 4.639, -4.92], [2.32, 4.639, -4.92], [4.639, 4.639, -3.28], [0.0, 4.639, -3.28], [0.0, 2.32, -1.64], [0.0, 6.959, -1.64], [2.32, 6.959, 0.0], [2.32, 2.32, 0.0], [-2.32, 4.639, 1.64], [2.32, 4.639, 1.64], [4.639, 4.639, 3.28], [0.0, 4.639, 3.28], [0.0, 2.32, 4.92], [0.0, 6.959, 4.92], [2.324, 6.856, 6.534], [2.324, 2.424, 6.566], [1.952, 4.663, 8.269], [-2.033, 4.617, 8.178], [4.597, 4.638, 8.767], [-1.273, 4.478, 11.009], [-0.46, 7.562, 11.334], [0.431, 1.643, 11.336], [-3.308, 4.121, 13.221], [3.341, 5.022, 13.223], [-2.341, 6.899, 13.27], [0.41, 5.96, 13.285], [-0.467, 3.178, 13.278], [2.3, 6.888, 13.967], [1.393, 4.115, 13.973], [-1.419, 5.042, 14.01], [0.465, 1.322, 14.088], [-0.48, 7.818, 14.089], [1.858, 5.498, 14.92], [-1.884, 3.641, 14.936], [0.917, 2.732, 14.967], [-0.949, 6.42, 14.976], [-0.001, 9.208, 14.989], [-0.01, 4.572, 15.671], [-0.95, 1.792, 15.677], [0.925, 7.343, 15.678], [2.768, 3.649, 15.68], [-2.792, 5.499, 15.686], [1.843, 5.499, 17.324], [-1.867, 3.644, 17.324], [-0.013, 9.21, 17.332], [-0.94, 6.428, 17.33], [0.916, 2.716, 17.326], [0.916, 7.354, 18.02], [-2.796, 5.5, 18.023], [-0.94, 1.788, 18.02], [2.771, 3.644, 18.021], [-0.012, 4.572, 18.018], [0.453, 5.962, 19.013], [-3.258, 4.107, 19.013], [3.234, 5.036, 19.013], [-2.333, 6.892, 19.015], [-0.478, 3.181, 19.012], [-0.476, 7.819, 19.708], [0.45, 1.324, 19.71], [2.308, 6.891, 19.708], [1.378, 4.107, 19.709], [-1.402, 5.037, 19.709], [0.45, 5.963, 21.359], [-3.26, 4.108, 21.359], [3.235, 5.036, 21.359], [-2.331, 6.892, 21.358], [-0.478, 3.18, 21.359], [-0.475, 7.818, 22.056], [0.452, 1.324, 22.053], [2.305, 6.892, 22.054], [1.379, 4.108, 22.052], [-1.406, 5.037, 22.055], [-0.941, 6.428, 23.048], [-0.012, 9.211, 23.047], [1.842, 5.5, 23.044], [0.915, 2.717, 23.043], [-1.869, 3.645, 23.047], [2.77, 3.645, 23.737], [-0.941, 1.787, 23.735], [0.916, 7.355, 23.743], [-0.014, 4.572, 23.738], [-2.797, 5.5, 23.742]]}}, {"contact_face": "(010)", "contact_strains_percent": [4.6, 2.1], "area_angstrom2": 86.1, "formula": "B72Cd28Te34V72", "electron_barrier_eV": 0.13, "hole_barrier_eV": 1.11, "interface_energy_J_per_m2": 2.32, "rough_electron_barriers_at_the_semiconductors_upper_and_lower_faces_from_the_field_in_its_middle_eV": [0.07, 0.19], "k_mesh": [4, 4, 1], "largest_force_eV_per_angstrom": 0.105, "relaxation_settled": true, "thickest_mixed_layer_angstrom": 0.0, "contact_atoms": 144, "contact_atoms_over_3.6_angstrom_from_the_semiconductors": 112, "structure_from_the_learned_potential": {"lattice_angstrom": [[9.278, 0.0, 0.0], [0.0, 9.278, 0.0], [2.116, -3.495, 41.513]], "species": ["V", "V", "V", "V", "V", "V", "V", "V", "V", "B", "B", "B", "B", "B", "B", "B", "B", "B", "B", "B", "B", "B", "B", "B", "B", "B", "B", "V", "V", "V", "V", "V", "V", "V", "V", "V", "Te", "Te", "Te", "Te", "Te", "Cd", "Cd", "Cd", "Cd", "Te", "Te", "Te", "Te", "Cd", "Cd", "Cd", "Cd", "Te", "Te", "Te", "Te", "Cd", "Cd", "Cd", "Cd", "Te", "Te", "Te", "Te", "Cd", "Cd", "Cd", "Cd", "Te", "Te", "Te", "Te", "Cd", "Cd", "Cd", "Cd", "Te", "Te", "Te", "Te", "Cd", "Cd", "Cd", "Cd", "Te", "Te", "Te", "Te", "Cd", "Cd", "Cd", "Te", "Cd", "Te", "Te", "Te", "Te", "V", "V", "V", "V", "V", "V", "V", "V", "V", "B", "B", "B", "B", "B", "B", "B", "B", "B", "B", "B", "B", "B", "B", "B", "B", "B", "B", "V", "V", "V", "V", "V", "V", "V", "V", "V", "V", "V", "V", "V", "V", "V", "V", "V", "V", "B", "B", "B", "B", "B", "B", "B", "B", "B", "B", "B", "B", "B", "B", "B", "B", "B", "B", "V", "V", "V", "V", "V", "V", "V", "V", "V", "V", "V", "V", "V", "V", "V", "V", "V", "V", "B", "B", "B", "B", "B", "B", "B", "B", "B", "B", "B", "B", "B", "B", "B", "B", "B", "B", "V", "V", "V", "V", "V", "V", "V", "V", "V"], "cartesian_positions_angstrom": [[6.854, 7.729, -15.981], [6.851, 1.547, -15.97], [3.751, 4.647, -15.965], [3.756, 1.524, -15.962], [6.848, 4.641, -15.961], [0.664, 4.636, -15.937], [0.665, 7.739, -15.935], [3.76, 7.738, -15.934], [0.66, 1.545, -15.932], [5.305, 3.079, -15.325], [5.302, 6.2, -15.299], [2.2, 3.072, -15.292], [8.397, 9.273, -15.291], [5.305, 9.266, -15.291], [2.217, 6.196, -15.28], [8.39, 3.099, -15.28], [8.394, 6.186, -15.276], [2.211, 9.283, -15.254], [3.76, 3.069, -14.438], [6.849, 9.272, -14.426], [6.852, 6.203, -14.395], [0.657, 6.192, -14.374], [6.829, 3.088, -14.326], [0.663, 3.085, -14.302], [3.765, 6.208, -14.302], [3.787, 9.269, -14.301], [0.637, 9.284, -14.292], [5.282, 4.632, -13.715], [2.252, 4.634, -13.702], [5.321, 1.553, -13.678], [8.344, 1.559, -13.671], [2.207, 7.76, -13.634], [8.335, 7.749, -13.634], [5.402, 7.714, -13.616], [2.238, 1.528, -13.608], [8.337, 4.628, -13.603], [0.767, 6.092, -11.947], [3.778, 3.203, -11.94], [6.85, 0.148, -11.772], [6.487, 5.76, -11.657], [2.275, 9.242, -11.319], [9.016, 2.921, -11.301], [4.625, 9.204, -9.788], [4.994, 4.606, -9.459], [0.234, 9.129, -9.301], [9.315, 2.473, -8.383], [9.175, 6.626, -8.284], [4.568, 6.987, -8.057], [4.747, 2.206, -8.087], [7.129, 2.318, -6.517], [7.02, 6.978, -6.535], [2.307, 2.335, -6.555], [2.094, 6.956, -6.547], [6.959, 4.639, -4.92], [6.959, 9.278, -4.92], [2.32, 4.639, -4.92], [2.32, 9.278, -4.92], [0.0, 0.0, -3.28], [0.0, 4.639, -3.28], [4.639, 0.0, -3.28], [4.639, 4.639, -3.28], [0.0, 2.32, -1.64], [0.0, 6.959, -1.64], [4.639, 2.32, -1.64], [4.639, 6.959, -1.64], [2.32, 6.959, 0.0], [2.32, 2.32, 0.0], [6.959, 6.959, 0.0], [6.959, 2.32, 0.0], [2.32, 9.278, 1.64], [2.32, 4.639, 1.64], [6.959, 9.278, 1.64], [6.959, 4.639, 1.64], [4.639, 4.639, 3.28], [4.639, 0.0, 3.28], [9.278, 4.639, 3.28], [9.278, 0.0, 3.28], [4.639, 6.959, 4.92], [4.639, 2.32, 4.92], [9.278, 6.959, 4.92], [9.278, 2.32, 4.92], [6.973, 2.492, 6.569], [6.962, 6.849, 6.572], [2.319, 2.445, 6.53], [2.339, 6.81, 6.485], [1.98, 4.665, 8.227], [2.332, 9.233, 8.014], [6.822, 0.031, 8.083], [7.168, 4.659, 8.501], [4.503, 4.5, 9.204], [9.222, 8.99, 9.433], [4.541, 0.137, 9.746], [4.524, 2.507, 11.288], [7.288, 4.138, 11.61], [7.772, 7.457, 11.72], [4.165, 7.29, 11.761], [1.111, 0.89, 11.878], [1.241, 4.459, 11.903], [2.793, 2.66, 13.539], [5.878, 8.76, 13.606], [8.989, 2.663, 13.61], [5.857, 5.875, 13.626], [5.86, 2.694, 13.631], [2.789, 8.818, 13.674], [8.946, 5.841, 13.678], [2.799, 5.846, 13.686], [8.95, 8.844, 13.712], [7.407, 1.128, 14.258], [4.334, 1.096, 14.279], [4.334, 4.263, 14.27], [7.414, 4.253, 14.288], [1.231, 7.331, 14.342], [1.235, 4.238, 14.361], [1.24, 1.136, 14.406], [7.403, 7.324, 14.431], [4.328, 7.332, 14.448], [5.874, 1.117, 15.228], [5.873, 4.256, 15.235], [2.79, 4.221, 15.24], [8.957, 4.231, 15.247], [2.793, 1.146, 15.258], [8.955, 1.15, 15.278], [8.965, 7.325, 15.332], [5.87, 7.325, 15.336], [2.774, 7.332, 15.334], [4.338, 2.684, 15.902], [7.414, 2.69, 15.908], [1.236, 5.772, 15.949], [1.237, 2.692, 15.943], [7.416, 8.885, 15.962], [7.418, 5.767, 15.96], [4.328, 8.886, 15.966], [4.324, 5.765, 15.963], [1.235, 8.879, 15.967], [8.965, 4.232, 17.601], [8.964, 1.144, 17.607], [8.964, 7.326, 17.627], [5.872, 4.23, 17.595], [5.872, 1.145, 17.595], [5.872, 7.327, 17.635], [2.781, 4.233, 17.6], [2.783, 1.143, 17.607], [2.779, 7.327, 17.629], [7.417, 2.688, 18.249], [7.418, 8.875, 18.267], [7.418, 5.777, 18.266], [4.327, 2.687, 18.248], [4.326, 8.875, 18.27], [4.325, 5.777, 18.268], [1.234, 2.687, 18.257], [1.233, 8.876, 18.27], [1.234, 5.776, 18.265], [8.964, 2.69, 19.262], [8.964, 8.877, 19.273], [8.965, 5.776, 19.27], [5.871, 2.688, 19.259], [5.872, 8.88, 19.272], [5.871, 5.774, 19.271], [2.781, 2.689, 19.262], [2.779, 8.878, 19.274], [2.779, 5.775, 19.272], [7.419, 1.146, 19.92], [7.419, 7.327, 19.924], [7.419, 4.231, 19.919], [4.327, 1.146, 19.922], [4.326, 7.327, 19.927], [4.327, 4.231, 19.921], [1.235, 1.145, 19.923], [1.235, 7.326, 19.926], [1.236, 4.232, 19.921], [8.966, 2.688, 21.579], [8.966, 8.876, 21.583], [8.966, 5.78, 21.58], [5.87, 2.689, 21.581], [5.871, 8.875, 21.583], [5.87, 5.779, 21.583], [2.781, 2.689, 21.582], [2.78, 8.875, 21.586], [2.781, 5.78, 21.585], [7.418, 1.143, 22.232], [7.418, 7.325, 22.232], [7.417, 4.234, 22.231], [4.324, 1.144, 22.239], [4.324, 7.324, 22.241], [4.325, 4.234, 22.24], [1.234, 1.142, 22.238], [1.234, 7.328, 22.237], [1.235, 4.233, 22.235], [8.964, 1.144, 23.24], [8.965, 7.326, 23.235], [8.965, 4.234, 23.232], [5.87, 1.143, 23.24], [5.87, 7.326, 23.24], [5.87, 4.235, 23.245], [2.779, 1.144, 23.248], [2.778, 7.327, 23.248], [2.78, 4.235, 23.247], [7.42, 8.872, 23.882], [7.418, 5.78, 23.887], [7.42, 2.691, 23.888], [4.323, 8.874, 23.894], [4.327, 5.779, 23.907], [4.326, 2.691, 23.903], [1.235, 8.874, 23.9], [1.237, 5.782, 23.892], [1.235, 2.69, 23.894]]}, "structure_relaxed_in_r2scan": {"lattice_angstrom": [[9.278, 0.0, 0.0], [0.0, 9.278, 0.0], [2.112, -3.495, 41.537]], "species": ["V", "V", "V", "V", "V", "V", "V", "V", "V", "B", "B", "B", "B", "B", "B", "B", "B", "B", "B", "B", "B", "B", "B", "B", "B", "B", "B", "V", "V", "V", "V", "V", "V", "V", "V", "V", "Te", "Te", "Te", "Te", "Te", "Cd", "Cd", "Cd", "Cd", "Te", "Te", "Te", "Te", "Cd", "Cd", "Cd", "Cd", "Te", "Te", "Te", "Te", "Cd", "Cd", "Cd", "Cd", "Te", "Te", "Te", "Te", "Cd", "Cd", "Cd", "Cd", "Te", "Te", "Te", "Te", "Cd", "Cd", "Cd", "Cd", "Te", "Te", "Te", "Te", "Cd", "Cd", "Cd", "Cd", "Te", "Te", "Te", "Te", "Cd", "Cd", "Cd", "Te", "Cd", "Te", "Te", "Te", "Te", "V", "V", "V", "V", "V", "V", "V", "V", "V", "B", "B", "B", "B", "B", "B", "B", "B", "B", "B", "B", "B", "B", "B", "B", "B", "B", "B", "V", "V", "V", "V", "V", "V", "V", "V", "V", "V", "V", "V", "V", "V", "V", "V", "V", "V", "B", "B", "B", "B", "B", "B", "B", "B", "B", "B", "B", "B", "B", "B", "B", "B", "B", "B", "V", "V", "V", "V", "V", "V", "V", "V", "V", "V", "V", "V", "V", "V", "V", "V", "V", "V", "B", "B", "B", "B", "B", "B", "B", "B", "B", "B", "B", "B", "B", "B", "B", "B", "B", "B", "V", "V", "V", "V", "V", "V", "V", "V", "V"], "cartesian_positions_angstrom": [[6.861, 7.732, -16.005], [6.858, 1.551, -15.99], [3.748, 4.648, -16.0], [3.757, 1.524, -15.997], [6.849, 4.635, -15.975], [0.662, 4.634, -15.972], [0.676, 7.733, -15.972], [3.759, 7.738, -15.948], [0.662, 1.547, -15.957], [5.309, 3.075, -15.341], [5.305, 6.198, -15.301], [2.201, 3.08, -15.32], [8.405, 9.27, -15.315], [5.309, 9.276, -15.3], [2.219, 6.184, -15.31], [8.395, 3.1, -15.273], [8.401, 6.187, -15.305], [2.214, 9.287, -15.266], [3.762, 3.071, -14.474], [6.854, 9.276, -14.454], [6.863, 6.2, -14.408], [0.665, 6.187, -14.427], [6.832, 3.08, -14.338], [0.664, 3.087, -14.332], [3.765, 6.198, -14.339], [3.795, 9.283, -14.325], [0.647, 9.28, -14.324], [5.273, 4.621, -13.699], [2.259, 4.628, -13.699], [5.311, 1.562, -13.658], [8.345, 1.526, -13.675], [2.203, 7.744, -13.648], [8.338, 7.746, -13.662], [5.446, 7.71, -13.587], [2.248, 1.544, -13.615], [8.333, 4.655, -13.603], [0.763, 6.115, -11.959], [3.785, 3.18, -11.926], [6.842, 0.142, -11.784], [6.452, 5.681, -11.634], [2.283, 9.237, -11.331], [9.047, 2.952, -11.378], [4.644, 9.226, -9.77], [4.937, 4.585, -9.466], [0.214, 9.133, -9.353], [9.318, 2.47, -8.384], [9.168, 6.643, -8.264], [4.547, 6.98, -8.042], [4.736, 2.204, -8.028], [7.14, 2.317, -6.532], [6.997, 6.978, -6.549], [2.276, 2.329, -6.571], [2.086, 6.96, -6.553], [6.959, 4.639, -4.92], [6.959, 9.278, -4.92], [2.32, 4.639, -4.92], [2.32, 9.278, -4.92], [0.0, 0.0, -3.28], [0.0, 4.639, -3.28], [4.639, 0.0, -3.28], [4.639, 4.639, -3.28], [0.0, 2.32, -1.64], [0.0, 6.959, -1.64], [4.639, 2.32, -1.64], [4.639, 6.959, -1.64], [2.32, 6.959, 0.0], [2.32, 2.32, 0.0], [6.959, 6.959, 0.0], [6.959, 2.32, 0.0], [2.32, 9.278, 1.64], [2.32, 4.639, 1.64], [6.959, 9.278, 1.64], [6.959, 4.639, 1.64], [4.639, 4.639, 3.28], [4.639, 0.0, 3.28], [9.278, 4.639, 3.28], [9.278, 0.0, 3.28], [4.639, 6.959, 4.92], [4.639, 2.32, 4.92], [9.278, 6.959, 4.92], [9.278, 2.32, 4.92], [6.968, 2.499, 6.574], [6.958, 6.854, 6.582], [2.317, 2.44, 6.54], [2.338, 6.804, 6.493], [1.999, 4.66, 8.224], [2.328, 9.227, 7.99], [6.841, 0.041, 8.056], [7.173, 4.664, 8.45], [4.527, 4.454, 9.214], [9.216, 8.994, 9.473], [4.554, 0.092, 9.73], [4.519, 2.476, 11.298], [7.331, 4.014, 11.609], [7.761, 7.44, 11.747], [4.138, 7.332, 11.803], [1.097, 0.871, 11.878], [1.266, 4.489, 11.899], [2.761, 2.668, 13.532], [5.875, 8.754, 13.569], [9.008, 2.671, 13.603], [5.862, 5.873, 13.604], [5.876, 2.707, 13.602], [2.778, 8.844, 13.664], [8.943, 5.833, 13.681], [2.809, 5.813, 13.685], [8.935, 8.857, 13.702], [7.413, 1.144, 14.287], [4.32, 1.1, 14.29], [4.33, 4.264, 14.292], [7.419, 4.262, 14.322], [1.228, 7.328, 14.365], [1.236, 4.238, 14.403], [1.233, 1.144, 14.434], [7.4, 7.325, 14.437], [4.324, 7.329, 14.448], [5.869, 1.129, 15.212], [5.872, 4.264, 15.235], [2.791, 4.217, 15.26], [8.958, 4.232, 15.272], [2.789, 1.158, 15.272], [8.951, 1.16, 15.296], [8.964, 7.327, 15.336], [5.864, 7.313, 15.332], [2.766, 7.33, 15.327], [4.341, 2.689, 15.906], [7.412, 2.701, 15.926], [1.231, 5.774, 15.969], [1.227, 2.697, 15.973], [7.407, 8.891, 15.968], [7.419, 5.766, 15.976], [4.323, 8.89, 15.968], [4.313, 5.76, 15.977], [1.23, 8.876, 15.976], [8.964, 4.234, 17.617], [8.959, 1.148, 17.617], [8.964, 7.331, 17.629], [5.872, 4.236, 17.602], [5.872, 1.143, 17.595], [5.87, 7.329, 17.633], [2.784, 4.234, 17.612], [2.782, 1.145, 17.614], [2.778, 7.331, 17.627], [7.416, 2.69, 18.26], [7.417, 8.878, 18.275], [7.417, 5.781, 18.278], [4.327, 2.688, 18.254], [4.325, 8.878, 18.275], [4.324, 5.781, 18.277], [1.233, 2.69, 18.272], [1.232, 8.879, 18.277], [1.233, 5.78, 18.277], [8.963, 2.69, 19.273], [8.964, 8.879, 19.281], [8.965, 5.779, 19.279], [5.871, 2.689, 19.265], [5.871, 8.883, 19.273], [5.871, 5.776, 19.276], [2.782, 2.691, 19.269], [2.779, 8.877, 19.28], [2.778, 5.78, 19.279], [7.416, 1.145, 19.927], [7.414, 7.329, 19.932], [7.418, 4.234, 19.929], [4.325, 1.147, 19.928], [4.327, 7.329, 19.935], [4.326, 4.232, 19.927], [1.234, 1.147, 19.933], [1.233, 7.328, 19.934], [1.233, 4.235, 19.932], [8.966, 2.687, 21.582], [8.963, 8.878, 21.588], [8.964, 5.783, 21.583], [5.87, 2.692, 21.585], [5.869, 8.875, 21.581], [5.871, 5.78, 21.586], [2.779, 2.689, 21.584], [2.781, 8.875, 21.587], [2.78, 5.782, 21.588], [7.418, 1.146, 22.236], [7.418, 7.327, 22.238], [7.416, 4.234, 22.239], [4.324, 1.146, 22.241], [4.324, 7.324, 22.245], [4.325, 4.237, 22.242], [1.234, 1.141, 22.243], [1.233, 7.33, 22.242], [1.234, 4.236, 22.241], [8.964, 1.145, 23.244], [8.965, 7.328, 23.241], [8.965, 4.236, 23.237], [5.871, 1.143, 23.238], [5.871, 7.328, 23.24], [5.871, 4.237, 23.251], [2.779, 1.144, 23.247], [2.778, 7.329, 23.25], [2.78, 4.235, 23.247], [7.42, 8.874, 23.888], [7.414, 5.782, 23.896], [7.416, 2.689, 23.897], [4.322, 8.875, 23.895], [4.326, 5.782, 23.913], [4.33, 2.69, 23.902], [1.232, 8.877, 23.909], [1.236, 5.782, 23.897], [1.233, 2.69, 23.896]]}}], "notes_on_the_results": {"notes": ["in cells 1 and 2 the two interfaces together are rich in the semiconductor's anions, as the search could choose among a face's endings and add atoms; a real contact with fewer to draw on could have another barrier", "at electron barriers under 0.12 eV the Fermi level is inside r²SCAN's own conduction band, whose electrons may hold the barrier up", "the search could add or remove atoms at the chemical potentials given, as if from a reservoir, and the interface energy includes what that gained; had the two crystals been their only source, with pure elements left over, the same cells would give 2.66 J/m², or less if those elements reacted in turn", "the calculated gap is 0.2 to 0.4 eV narrower than the measured one"]}, "run_times": ["structure search with the learned potential PET-MAD, 3 runs (97 to 206 atoms): 760 to 1,183 s each on 16 vCPUs (AMD EPYC).", "r²SCAN relaxation in our DFT code, 2 runs (110 to 206 atoms): 66 to 269 s each on 16 vCPUs (AMD EPYC).", "r²SCAN single point in our DFT code (110 atoms): 537 s on 16 vCPUs (AMD EPYC).", "r²SCAN single point in our DFT code (206 atoms): 308 s on 60 vCPUs (AMD EPYC)."]}